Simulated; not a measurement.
{"formula": "HgCrIrO6", "space_group": "C2", "property": "electric field gradients and quadrupole couplings", "method": {"name": "r²SCAN", "program": "dft", "known_error": "These runs use the DFT code's usual PAW data, as the ground state did."}, "notes": ["The gradients are for atoms at rest. Vzz is the tensor's principal value of largest size. A coupling is the size of eQVzz/h, for the isotope's tabulated quadrupole moment Q (Stone, IAEA, INDC(NDS)-0833, 2021). A site's number counts its element's sites in the structure's order.", "Spin–orbit coupling is left out, which can move the gradients at and beside Hg and Ir. In our tests it moved some heavy elements' by next to nothing, and Bi's in Bi₂Se₃ by over half.", "We haven't compared a gradient at Hg with measurement, so the known error doesn't cover it.", "The gradients are those of the magnetic state, whose order, uneven filling of the orbitals or slight distortion can give a site a gradient or an asymmetry that the structure's symmetry forbids. Where it makes a site's atoms differ, the largest is given. An NQR line leaves out the hyperfine field of that order, which would split it.", "The gradient at Ir depends on how its open d shell is filled, which spin–orbit coupling, left out here, can change. In our tests on four salts of Fe with nearly degenerate d orbitals, the splittings were mostly 1.6 to 3 times too large.", "The remaining notes are on the crystal's structure and ground state.", "Without a U, r²SCAN can turn an insulating oxide or halide with moments into a metal.", "The magnetic orders were compared without spin–orbit coupling, which is strong on Ir, and can change which is lowest.", "r²SCAN can give a metal moments that are too large, or that the real one lacks, and can choose the wrong order."], "caution": "Some of these results are doubtful; see the notes after them.", "structure": {"cell": {"a": 5.04, "b": 8.968, "c": 4.832, "beta": 94.31}, "sites": [["Hg", "2a", 0, 0, 0], ["Cr", "2b", 0, 0.6648, 0.5], ["Ir", "2b", 0, 0.3333, 0.5], ["O", "4c", 0.1377, 0.5017, 0.7225], ["O", "4c", 0.2004, 0.8105, 0.713], ["O", "4c", 0.2075, 0.1867, 0.7116]], "relaxed_in": "r²SCAN", "starting_structure": "a calculated one from the Alexandria database"}, "values": {"sites": {"Hg": {"Vzz_1e21_V_per_m2": -22.6, "asymmetry": 0.21, "Vzz_axis": "towards a neighbouring O", "isotope": "201Hg", "quadrupole_coupling_size_MHz": 212, "highest_NQR_line_MHz": 107}, "Cr": {"Vzz_1e21_V_per_m2": -1.11, "asymmetry": 0.5, "isotope": "53Cr", "quadrupole_coupling_size_MHz": 4.02, "highest_NQR_line_MHz": 2.09}, "Ir": {"Vzz_1e21_V_per_m2": 7.78, "asymmetry": 0.98, "isotope": "191Ir", "quadrupole_coupling_size_MHz": 153, "highest_NQR_line_MHz": 88.1}, "O1": {"Vzz_1e21_V_per_m2": -7.68, "asymmetry": 0.89, "isotope": "17O", "quadrupole_coupling_size_MHz": 4.75, "highest_NQR_line_MHz": 1.28}, "O2": {"Vzz_1e21_V_per_m2": 4.5, "asymmetry": 0.5, "isotope": "17O", "quadrupole_coupling_size_MHz": 2.78, "highest_NQR_line_MHz": 0.799}, "O3": {"Vzz_1e21_V_per_m2": 4.79, "asymmetry": 0.99, "isotope": "17O", "quadrupole_coupling_size_MHz": 2.96, "highest_NQR_line_MHz": 0.786}}}, "ground_state": {"method": "r²SCAN", "program": "dft", "energy_above_hull_meV_per_atom": 130, "magnetic_order": "antiferromagnetic"}, "notes_on_the_results": {"notes": ["The gradient at Ir is less sure than the known error says.", "At Cr, Ir, O1, O2 and O3, a coarser mesh of k-points may change the gradient by up to a quarter, or by 0.04 × 10²¹ V/m² where it is small.", "Where the asymmetry is near 1, Vzz's sign and axis say little.", "The remaining notes are on the crystal's structure and ground state.", "The crystal's relaxation began in space group P312 with 9 atoms in the primitive cell, and didn't keep that symmetry.", "Spin–orbit coupling takes the ground state's density of states at the Fermi level from 0.14 to 0.17 per eV per atom."]}, "run_times": {"this_property": ["r²SCAN single point with electric field gradients (18 atoms, 936 k-points, spin-polarised): 2.4 min on 16 vCPUs (Intel Xeon).", "r²SCAN single point with electric field gradients on a coarser k-mesh as a check (18 atoms, 500 k-points, spin-polarised): 53 s on 16 vCPUs (Intel Xeon).", "Together these used 52 vCPU-minutes."]}}